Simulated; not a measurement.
{"formula": "RbSb(PO4)2", "space_group": "P-3", "property": "band gap", "method": {"name": "HSE06, without phonons or spin–orbit coupling, but for the values that name the coupling", "program": "dft", "known_error": "In our tests on crystals other than halides to which it gave 4 to 6 eV, HSE06 missed 14 measured band gaps by 0.4 eV on average, nearly always too narrow, and 28 edges of absorption by as much, either way."}, "notes": ["HSE06's band edges were sought on its k-mesh, at points where the ground state's bands lie at or near their edges, and where its own levels pointed to a narrower gap. So a place that symmetry doesn't fix is usually taken from those bands, and is only rough.", "The change that spin–orbit coupling makes to the gap is from HSE06 made self-consistent with it.", "Coordinates of k are in the reciprocal axes of the conventional cell."], "values": {"band_gap_eV": 5.24, "gap_type": "indirect", "valence_top_at": "A", "conduction_bottom_at": "Γ", "least_direct_gap_eV": 5.39, "least_direct_gap_at": "near k = (0, 0, 0.27)", "band_gap_with_spin_orbit_eV": 5.23, "least_direct_gap_with_spin_orbit_eV": 5.39}, "structure": {"cell": {"a": 4.818, "c": 8.828}, "sites": [["Rb", "1a", 0, 0, 0], ["Sb", "1b", 0, 0, 0.5], ["P", "2d", "1/3", "2/3", 0.3016], ["O", "2d", "1/3", "2/3", 0.1343], ["O", "6g", 0.0515, 0.3494, 0.3675]], "relaxed_in": "r²SCAN", "starting_structure": "a calculated one, made by putting other elements into a structure from the Materials Project or the Crystallography Open Database and relaxing it with the learned potential PET-OMat"}, "ground_state": {"method": "r²SCAN", "program": "dft", "energy_above_hull_meV_per_atom": 0, "band_gap_eV": 4.09, "band_gap_with_spin_orbit_eV": 4.09, "magnetic_order": "none"}, "run_times": {"this_property": ["HSE06 single point with band energies, 2 runs (12 atoms): 8 s (32 k-points, bands at 1 k-point) and 10 s (36 k-points, bands at 3 k-points) on 16 vCPUs (AMD EPYC).", "HSE06+SOC single point with band energies (12 atoms, 32 k-points, bands at 1 k-point): 38 s on 16 vCPUs (AMD EPYC).", "Together these used 15 vCPU-minutes."]}}